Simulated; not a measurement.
{"formula": "Ru2Si3", "space_group": "Pbcn", "property": "point defect", "of": {"defect": "N on Si's site", "site": ["Si", "8d", 0.1328, 0.3972, 0.3964]}, "method": {"name": "DD-RSH-CAM supercell at one k-point, with the atoms relaxed from where r²SCAN left them after a search in PBEsol, and corrected for its size, with r²SCAN's changes of energy in a larger supercell of 160 atoms", "program": "VASP 6.6.1, with our DFT code for the band gap and the permittivities, and pydefect 0.10.1 for the correction", "known_error": "Seventeen donors' levels were 0.19 eV from measured ones on average, but the six deeper than 0.1 eV were 0.4 off and the worst 1.7; those tests had no larger supercell and no relaxation in the hybrid."}, "notes": ["Only the nearest neighbours are listed, so longer bonds may be left out. An element's sites are numbered in the order in which the structure lists them.", "The remaining notes are on the crystal's structure and ground state.", "In an intermetallic compound, boride, carbide or silicide of a transition metal, the gap in r²SCAN can be too wide as well as too narrow."], "caution": "Some of these results are doubtful; see the notes after them.", "structure": {"cell": {"a": 11.084, "b": 8.946, "c": 5.536}, "sites": [["Ru", "4c", 0, 0.0399, 0.25], ["Ru", "4c", 0, 0.5761, 0.25], ["Ru", "8d", 0.2456, 0.1877, 0.2372], ["Si", "8d", 0.0739, 0.2062, 0.9428], ["Si", "8d", 0.1328, 0.3972, 0.3964], ["Si", "8d", 0.1792, 0.0631, 0.5869]], "relaxed_in": "r²SCAN", "starting_structure": "a calculated one from the Materials Project"}, "values": {"host_band_gap_eV": 0.87}, "ground_state": {"method": "r²SCAN", "program": "our DFT code", "energy_above_hull_meV_per_atom": 0, "magnetic_order": "none"}, "notes_on_the_results": {"notes": ["Charges from +1 to −3 were calculated, in a supercell of 80 atoms whose images lie 10.5 Å apart. There, at one mean-value k-point, away from Γ, VASP relaxed 104 defect structures with PBEsol, and then, with r²SCAN, the best at each charge that the defect held. A relaxation stops, often at its first step in the second functional, once it is predicted to gain under 4 meV more in the first or 8 meV in the second, and that gain is counted. One that runs out of steps may have up to 50 meV left. The size correction (after Kumagai and Oba) uses a static permittivity of 45 to 81 by axis. Each of three sites of Si had its own search through the charges. The numbers here are for the site Si2, on which the defect costs least in PBEsol at a charge of +1.", "VASP then relaxed the perfect cell and five of the defect's structures in DD-RSH-CAM, on the same lattice. The perfect cell's atoms moved by up to 0.02 Å, which gained 0.07 eV, and the defect's structures were given the same moves beforehand. The valence-band top is the perfect cell's highest level, moved by r²SCAN's step from its k-point to the true top. The gap of 0.87 eV is DD-RSH-CAM's by our DFT code on r²SCAN's structure, less the 0.01 eV by which relaxing narrowed it at the cell's k-point. DD-RSH-CAM's share of exact exchange falls from 100% at short range to 5% at long range, which is the inverse of the crystal's electronic permittivity, and is half way between at 0.3 Å. Where a band edge is made of d levels whose shell isn't full, DD-RSH-CAM's gap can be far too wide: by 1 to 3 eV in the monoxides from MnO to NiO (Liu et al., 2020, J. Phys.: Condens. Matter 32, 015502). In our tests it is 0.7 eV too wide in TiO₂, whose shell is empty, and in LiCoO₂, whose cobalt has no moment, it is 6.5 eV where HSE06 gives 4.2.", "With r²SCAN, VASP also relaxed the states that are stable or nearly so in a larger supercell, of 160 atoms whose images lie 14.2 Å apart, and corrected them likewise. That changed their energies by −0.01 eV at +1, −0.02 eV at −1 and +0.02 eV at −3. DD-RSH-CAM wasn't run in that cell, and its energies at those charges are given the same changes.", "As the Fermi level rises through the gap, the defect's charge seems to go from +1 to −1, then −3. (+1/−1) isn't settled: at a charge of 0, not every starting structure settled in the search for a distortion that traps its hole. Whatever that state's energy, the charges +1 and −1 cross 0.24 eV above the valence-band top and 0.63 eV below the conduction-band bottom, so the acceptor level is at least that deep. The charge of +1 may not be stable at all, since the state at a charge of 0 may lie lower. (−1/−3) isn't settled: at a charge of −2, its hole might trap itself in so polar a crystal, and no distortion that would trap it was calculated. Whatever that state's energy, the charges −1 and −3 cross 0.39 eV above the valence-band top and 0.48 eV below the conduction-band bottom. The charge of −1 may not be stable at all, since the state at a charge of −2 may lie lower.", "Counting from the valence-band top, the study from r²SCAN's energies, in HSE06's gap of 1.1 eV, has (+1/−1) unsettled at 0.51 eV; (−1/−3) unsettled at 0.66 eV.", "At a charge of +1, it has 4 Ru at 2.08 to 2.30 Å and 1 Si at 2.91 Å, where Si had 4 Ru at 2.33 to 2.45 Å and 2 Si at 2.73 to 2.79 Å (of which 1 Si is now 2.97 Å away), and lies 0.3 Å off the site. At a charge of −1, it has 1 Si at 1.76 Å and 3 Ru at 2.11 to 2.47 Å, where Si had 4 Ru at 2.33 to 2.45 Å and 2 Si at 2.73 to 2.79 Å (of which 1 Ru is now 2.95 Å away and 2 Si are now 3.34 to 3.56 Å away), and lies 0.9 Å off the site. At a charge of −3, it has 2 Si at 1.79 to 1.86 Å and 2 Ru at 2.11 Å, where Si had 4 Ru at 2.33 to 2.45 Å and 2 Si at 2.73 to 2.79 Å (of which 3 Ru are now 2.98 to 3.25 Å away), and lies 1.1 Å off the site.", "The defect's own relaxation in DD-RSH-CAM gained 0.01 eV at +1, 0.02 eV at −1 and 0.02 eV at −3.", "Not every starting structure settled in the search for a distortion that traps a hole at a charge of −1, so a lower state at a charge of 0 may have been missed.", "The levels on the other sites are only for information, and are from r²SCAN's energies in the first supercell, counted from HSE06's valence-band top. On Si3 it costs 0.23 eV more in mid-gap, and has (+1/−1) unsettled at 0.58 eV; (−1/−3) unsettled at 0.62 eV. On Si1 it costs 0.24 eV less in mid-gap, and has (+1/−1) unsettled at 0.21 eV; (−1/−3) at 1.09 eV. So a lower state on another site may have been missed.", "These further numbers aren't settled. States at a charge of 0 and −2 aren't counted, since a carrier is held only weakly or loosely, and a distortion that wasn't calculated might trap it. If they are counted, then by DD-RSH-CAM's own states, at +1, 0, −1, −2 and −3, the metastable (0/−1) lies 0.19 eV above the valence-band top, the metastable (−2/−3) lies 0.34 eV above the valence-band top, the uncounted state at a charge of −2 misses being stable by 0.05 eV and the uncounted state at a charge of 0 misses being stable by 0.05 eV.", "The remaining notes are on the crystal's structure and ground state.", "Learned potentials relaxed some other structures of this formula and put them higher, and DFT didn't calculate them, so one may still be lower."]}, "run_times": {"this_property": ["Our DFT code, r²SCAN DFPT permittivity and Born charges with their ground state (40 atoms, 90 k-points, further k-points of its own for the field's response): 7.2 min on 16 vCPUs (AMD EPYC).", "Our DFT code, RPA@r²SCAN dielectric matrix at one q-point with its ground state (40 atoms, 2 k-points, 2,290 empty bands, 100 eV screening cutoff): 2.4 min on 16 vCPUs (AMD EPYC).", "Our DFT code, DD-RSH-CAM single point (40 atoms, 45 k-points): 5.0 min on 32 vCPUs (AMD EPYC).", "Our DFT code, DD-RSH-CAM's screened stand-in single point with band energies (40 atoms, 45 k-points, bands at 4 k-points): 7.8 min on 32 vCPUs (AMD EPYC).", "Our DFT code, r²SCAN single point (40 atoms, 16 k-points): 28 s on 4 vCPUs (AMD EPYC).", "Our DFT code, HSE06 single point with band energies (40 atoms, 45 k-points, bands at 4 k-points): 5.8 min on 32 vCPUs (AMD EPYC).", "Our DFT code, r²SCAN single point with band energies (40 atoms, 32 k-points, bands at 4 k-points): 14 s on 16 vCPUs (AMD EPYC).", "Our DFT code, r²SCAN DFPT Γ-point phonons, permittivity and Born charges with their ground state (40 atoms, 90 k-points, further k-points of its own for the field's response): 9.1 min on 16 vCPUs (AMD EPYC).", "pydefect, finite-size charge corrections, 151 runs: 1 to 4 s each on 4 vCPUs, summing to 5.7 min.", "Its runs, timed or not, include those on the perfect crystal, and the semilocal search for the defect's structures."]}}